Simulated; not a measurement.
{"formula": "CoPd3", "space_group": "P4/mmm", "property": "surface energy and work function", "of": {"face": "(1 0 0)", "termination": "half a plane of CoPd, with 2 Pd at 1.35 Å beneath it as cut"}, "method": {"name": "r²SCAN on a slab", "program": "dft", "known_error": "In our r²SCAN tests on four faces of Fe and Ni, work functions were 0.25 to 1.0 eV too low, and Fe's mean surface energy matched measurement; other magnets' are untested."}, "notes": ["The slab was started in the crystal's magnetic order, and no other was tried at the face.", "The surface stress is rough: in our test on one face of a metal, it went from 0.8 to 1.9 N/m with the mesh and the thickness.", "The moments are sizes, for each element's outermost atoms, however deep those lie. Each is within a sphere whose radius is about 0.4 of its atom's shortest bond, so a change in that bond at the face changes the value by that alone.", "The cut leaves half of one plane on each side, and a face that ends in a whole plane can have very different values.", "The cut breaks 33.7 Pd–Pd (2.71 to 2.81 Å), 19.2 Co–Pd (2.61 Å) and 4.8 Co–Co (2.71 Å) bonds per nm², for the two new faces together.", "The slab is bare and stoichiometric. A learned potential (PET-OMat) chose its cut and starting positions, from which r²SCAN relaxed it. A reconstruction may have been missed, and no other thickness was tried.", "The remaining notes are on the crystal's structure and ground state.", "r²SCAN puts the magnetic metals Cr, Fe and Co too low in energy beside many of their compounds, so one that has been made can seem unstable, most of all where that element is among its competing phases.", "r²SCAN can give a metal moments that are too large, or that the real one lacks, and can choose the wrong order."], "caution": "The crystal's structure or ground state is in some doubt; see the notes after the results.", "values": {"surface_energy_J_per_m2": 1.81, "work_function_eV": 4.6, "tensile_surface_stress_averaged_over_directions_N_per_m": 1.4, "outer_atoms_move_out_from_slab_middle_A": {"Co": -0.33, "Pd": -0.13}, "moment_within_spheres_of_topmost_atoms_μB": {"Co": 2.25, "Pd": 0.18}, "their_moment_within_spheres_in_the_crystal_μB": {"Co": 2.28, "Pd": 0.16}}, "structure": {"cell": {"a": 2.708, "c": 7.674}, "sites": [["Co", "1a", 0, 0, 0], ["Pd", "1b", 0, 0, 0.5], ["Pd", "2h", 0.5, 0.5, 0.2317]], "relaxed_in": "r²SCAN", "starting_structure": "a calculated one from the Alexandria database", "slab": {"atoms": 32, "thickness_A": 10.8, "surface_cell": {"a": 2.71, "b": 15.35, "gamma": 90.0}}}, "ground_state": {"method": "r²SCAN", "program": "dft", "energy_above_hull_meV_per_atom": 4, "magnetic_order": "ferromagnetic", "kind_of_order_is_decided_in_this_method": false}, "notes_on_the_results": {"notes": ["Another cut of this face gives 1.8 J/m², as the mean of its two sides.", "Another cut of this face gives 1.78 J/m².", "The remaining notes are on the crystal's structure and ground state.", "The magnetic order is undecided, since the lowest states are too close to rank with confidence."]}, "run_times": {"this_property": ["The learned potential PET-OMat, first guess at the structure, which DFT may not use (4 atoms): 7 s on 4 vCPUs (AMD EPYC).", "The learned potential PET-OMat, screening and relaxations of candidate slabs, 3 runs (at most 96 atoms): from 28 s (1 face) to 91 s (14 faces) on 16 vCPUs, summing to 2.6 min.", "r²SCAN relaxation in a fixed cell, 5 runs (spin-polarised, cell with vacuum): from 27 s (8 atoms, 196 k-points, 4 steps) to 3.9 min (32 atoms, 42 k-points, 7 steps) on 16 vCPUs (AMD EPYC), summing to 10 min.", "r²SCAN single point, 5 runs (spin-polarised): from 36 s (8 atoms, 1,920 k-points) to 3.8 min (32 atoms, 80 k-points, cell with vacuum) on 16 vCPUs (AMD EPYC), summing to 9.8 min.", "r²SCAN single point, 4 runs (spin-polarised): from 32 s (4 atoms, 3,600 k-points) to 88 s (8 atoms, 400 k-points, cell with vacuum) on 4 vCPUs (AMD EPYC), summing to 4.3 min.", "Together these used 6.3 vCPU-hours.", "These runs were for 5 cuts of its faces together."]}}